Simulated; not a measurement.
{"formula": "La2N2Te", "space_group": "C2/c", "property": "refractive index and optical absorption", "method": {"name": "r²SCAN by independent particles, moved to HSE06's gap, without excitons, local fields, phonons or spin–orbit coupling", "program": "dft", "known_error": "In our tests on 54 crystals with direct gaps over 1.2 eV, it missed the refractive index measured below the gap by 3% on average, while Abbe numbers were about a quarter too high, and absorption near the edge was often only half the measured."}, "notes": ["The onsets share the error of HSE06's gap. In our tests on 150 semiconductors to which it gave 1 to 4 eV, HSE06 missed the measured gap by 0.3 eV on average, and was up to about 1 eV too narrow in ionic ones.", "Coordinates of k are in the reciprocal axes of the conventional cell."], "caution": "Some of these results are doubtful; see the notes after them.", "values": {"refractive_index_at_long_wavelengths": 2.97, "electronic_permittivity": 8.79, "refractive_index_at_589_nm": 3.4, "refractive_index_at_589_nm_by_polarisation": {"nearly perpendicular to the bc plane": 3.2, "at 7° from c": 3.47, "along b": 3.51}, "birefringence_at_long_wavelengths": 0.127, "birefringence_at_589_nm": 0.318, "abbe_number": null, "onset_of_direct_absorption_at_1_per_μm_eV": 1.59, "onset_above_band_gap_eV": 0.31, "onset_of_direct_absorption_at_10_per_μm_eV": 2.62, "direct_absorption_at_589_nm_per_μm": 2.6, "efficiency_of_an_ideal_solar_cell_0.5_μm_thick_by_direct_absorption_percent": 23.3}, "structure": {"cell": {"a": 14.881, "b": 4.364, "c": 6.896, "beta": 100.18}, "sites": [["La", "8f", 0.1545, 0.2212, 0.1512], ["N", "8f", 0.2258, 0.3705, 0.5306], ["Te", "4e", 0, 0.7253, 0.25]], "relaxed_in": "r²SCAN", "starting_structure": "a calculated one from the Alexandria database"}, "ground_state": {"method": "r²SCAN", "program": "dft", "energy_above_hull_meV_per_atom": 32, "magnetic_order": "none"}, "notes_on_the_results": {"notes": ["Every transition is moved up by 0.36 eV, which makes the least direct gap 1.38 eV, as in HSE06. The band gap in HSE06 is 1.27 eV, and without phonons nothing is absorbed between the two.", "The transition across r²SCAN's least direct gap, at a point near k = (1, 0.44, 0), is weak: its Kane energy 2|p|²/m is 0.05 eV, as a mean over polarisations. The first transition at that point whose mean Kane energy is 1 eV or more lies 1.26 eV higher.", "The polarisations' onsets lie close together: their spread, from where one reaches 1 per μm to where all do, is 0.07 eV.", "Up to 8 eV, the mean ε₂, smoothed, has peaks of 13 at 3.2 eV and 9.3 at 5.8 eV.", "Light of 589 nm lies above the direct gap, so the index there is the real part of a complex one, which we haven't tested and which can change fast with the wavelength. The mean index rises by 0.6234 from 656 to 486 nm, for an Abbe number of 3.8, which doesn't count, since the crystal absorbs at or near those wavelengths.", "Sunlight (AM1.5G) offers 36.7 mA/cm² above the band gap of 1.27 eV, of which a film 500 nm thick on a mirror, with no reflection at its front, absorbs 26.1. With only the radiative loss of a perfect absorber with that gap, a film's efficiency would be 23.3%.", "Local fields, which are strong in a molecule or a molecular ion, would lower the index most along its bonds, and can halve the birefringence. If p, d or f levels of Te form a band edge, spin–orbit coupling mixes them, which can brighten a weak or forbidden transition, though not one that parity forbids. r²SCAN misplaces the f levels of La, so the transitions from or to them are unreliable.", "The remaining notes are on the crystal's structure and ground state.", "Without spin–orbit coupling, a narrow gap in r²SCAN of a compound of Sb, Te, Hg or Tl can be too wide as well as too narrow."]}, "run_times": {"this_property": ["HSE06 single point with band energies (10 atoms, 72 k-points, bands at 4 k-points): 3.5 min on 16 vCPUs (Intel Xeon).", "r²SCAN single point with independent-particle optics, 2 runs (10 atoms, 160 k-points): 42 s (1 k-point for the optics, 63 empty bands) and 21 min (90 empty bands) on 4 vCPUs (Intel Xeon).", "Together these used 2.4 vCPU-hours."]}}